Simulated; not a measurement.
{"reaction": "[MnF₄(H₂O)₂]⁻ + F⁻ ⇌ [MnF₅(H₂O)]²⁻ + H₂O", "what": "Binding of F⁻, to give Mn(III) with 5 × fluoride, at a net charge of −2", "ligand": {"name": "fluoride", "as_a_neutral_molecule": "HF", "SMILES_without_its_movable_protons,_and_with_its_donors_numbered": "[F-:1]"}, "about": "An equilibrium in water at 25 °C and infinite dilution, of the sort that decides what wet etches, cleans and polishes dissolve and keep in solution. A complex here has one central atom, and is given in its lowest form found, with whatever number of bound waters that has. Ions and ligands are crossed to fill series, so many of these species would really precipitate, polymerise or react further, or form too slowly to be seen, and none of that is considered.", "series": ["Binding of F⁻, to give M(III) with 5 × fluoride, at a net charge of −2", "Binding of L, with a charge of −1, to give Mn(III) with 5 × L, at a net charge of −2", "Binding of F⁻, to give Mn(III) with n × fluoride, at a net charge of +3 − n"], "method": {"solvent": "There are two models of the water, both inside a continuum. The fuller one gives each solute 12 explicit outer waters, beyond any that are bound to its centre. The other has no outer waters. The continuum has no hydrogen bonds, and hydrates small or highly charged ions too weakly, so without outer waters a reaction that neutralises charge is often too favourable by many powers of ten.", "structures": "The learned potential OrbMol-v2, with a cheap continuum and corrections from DFT, searched the number of bound waters, the donors, the protons' places, the shape and the conformation. The lowest forms were then relaxed in B3LYP-D4 by PySCF, in C-PCM water with SMD's radii, with def2-SVP on H to F, def2-TZVP on heavier atoms (less the main groups' f functions), and diffuse functions on N, chalcogens and halogens. They were ranked by their free energy in ωB97M-V, the main method, less 8 kJ/mol for each bound water, which is our estimate of its gain from outer waters. The lowest was given outer waters, as were any close second and any likely form with one or two more bound waters, which may last only among outer ones. The lowest of those was then taken, by that method and the potential's vibrations, or by DFT's own where those were in doubt. It's used in every method. The model with no outer waters uses the form from which that cluster was begun, which needn't be its own lowest. Except under its clusters, a species is described below as it is with no outer waters.", "outer_waters": "The learned potential searched about 250 arrangements of the outer waters on that form, and B3LYP-D4 relaxed the whole of the likeliest cluster in which the solute keeps its protons and ligands. Its vibrations are from one-sided differences of DFT's forces, less the potential's estimate of their anharmonic error. A solute X has the chemical potential of X(H₂O)₁₂, less that of (H₂O)₁₂ at a twelfth of the liquid's concentration. One minimum so stands for the liquid's many arrangements. Bound waters may come off as it relaxes, which leaves more than 12 outer ones, and those further ones are subtracted at water's own chemical potential. The solute's conformation isn't searched again among the waters, so it may keep an inner hydrogen bond that they would really open. A free ligand, or an ion with only water's ligands, usually has the mean of two or three independent searches. Any CCSD(T) value with outer waters is ωB97M-V's, plus what CCSD(T) changes in the reaction without them, in which each proton is for this counted as H₃O⁺ less H₂O. There is none if a species has another form among the waters.", "free_energies": "All methods share the terms for nuclear motion: a rigid rotor with B3LYP-D4's unscaled harmonic vibrations, from differences of its forces, with Grimme's free-rotor entropy for modes under about 100 cm⁻¹. Small imaginary wavenumbers, which waters' nearly free turns often give, count as real. The terms include the spin's multiplicity and the symmetry number, which for a complex and its clusters is that of its donors on the nearest ideal polyhedron, halved if it's chiral and its ligand isn't. A linear complex has the whole molecule's, if that is larger. Other forms, conformers and orbital degeneracy aren't counted. Solutes are at 1 mol/L, and water is the pure liquid.", "stand_ins": "So it searched again, with a closed-shell element standing in for the centre, for the forms and outer waters of [MnF₄(H₂O)₂]⁻, and for the forms and outer waters of [MnF₅]²⁻. DFT relaxed both results with the real element, and the second was taken if it was clearly lower or a new form.", "energies": "Final energies are single points by PySCF, in the def2-TZVPD basis with density fitting, in SMD's continuum of water at 25 °C, with SMD18's radii for Br and I and at least 2 Å for each metal. Elements past Kr have def2's scalar-relativistic core potentials, and there is no other relativity, no spin–orbit coupling and no counterpoise correction. The second continuum is C-PCM, with 1.2 times the van der Waals radii (1.32 Å for H, and at least 2.4 Å for metals) and no surface tensions. The values in a vacuum are on the same structures. There most ions with two or more negative charges don't bind their last electrons, which only the basis holds in. Open shells are unrestricted. Several fillings of the centre's open shell were tried where its levels lie close.", "water": "With outer waters, a water molecule's chemical potential is the step from (H₂O)₁₂ to (H₂O)₁₃, by the means of about 16 searches of each. Without them, it's that of one molecule in the continuum, at 55.34 mol/L.", "properties": "Charges, spins and Wiberg's bond orders are of ωB97M-V's orbitals in SMD, in intrinsic atomic orbitals that are built on the free atoms' Hartree–Fock orbitals. The frontier levels are that calculation's too, where the lowest empty one is often a diffuse state, and the dipole is about the centre of mass.", "tests": "Of 464 species that were searched again with twice the starts, 13 came out over 14 kJ/mol lower with outer waters, which is 2.5 powers of ten in a constant, and 13 as much higher. The largest fall was 25 kJ/mol. Of 925 searches of outer waters on ions that had several, 1 ended over 25 kJ/mol above their middle one, or the lower of two. Such a stray is left out, but wouldn't be noticed in a complex with a ligand, which nearly always has only one. In 189 reactions with no outer waters, ωB97M-V/def2-QZVPPD was 2.9 kJ/mol from the main method on average (4.2% of their free energies' mean size). In 189 reactions with no outer waters, ωB97M-V by Psi4 was 0.9 kJ/mol from the main method on average (1.3% of their free energies' mean size).", "runs": "The runs below include those on rival forms, whose warnings needn't apply to the forms that are used."}, "results": [{"model": "with 12 outer waters", "equation": "[MnF₄(H₂O)₂]⁻ + F⁻ ⇌ [MnF₅(H₂O)]²⁻ + H₂O", "known_error": "Against 553 binding constants that were measured, or follow from measured constants, ωB97M-V's values with 12 outer waters were 2.5 powers of ten off on average (50% of their mean size), with a mean error of +1.8. The other methods' average misses were: PBE0-D3(BJ) 3.3, r²SCAN-D4 2.9, CCSD(T) 2.5 (on 131). Between like-charged cases that differ only in the ion or the ligand, the 2741 changes were off by 67% of their measured mean size, and 92% of the 1754 of a power of ten or more had the right sign. Within one oxidation state, the 2708 changes were off by 67% of their measured mean size, and 92% of the 1736 of a power of ten or more had the right sign. The check of ωB97M-V, whose marks were 2 powers of ten, 50% and 85%, was missed. For the 270 with a ligand that we class, like this one, as binding by one donor, the mean error was +0.3, with a standard deviation of 1.9. For the 12 with this case's charges, the mean error was −0.8, with a standard deviation of 2.0. For the 4 with this ion, the mean error was −0.1. For the 44 with this ligand, the mean error was +0.1, with a standard deviation of 1.5.", "scatter": "Independent searches of one solute's outer waters scatter by about 6 kJ/mol, which here is a standard deviation of about 1.5 in the value.", "log₁₀ K of binding": {"ωB97M-V": -0.6, "PBE0-D3(BJ)": -0.9, "r²SCAN-D4": -0.9}, "agreement": "The 3 methods agree in sign, and span 0.3. They share the structures and the model of the water, whose errors aren't in that spread."}, {"model": "with no outer waters", "equation": "[MnF₄(H₂O)₂]⁻ + F⁻ ⇌ [MnF₅]²⁻ + 2 H₂O", "known_error": "Against 553 binding constants that were measured, or follow from measured constants, ωB97M-V's values with no outer waters were 9.3 powers of ten off on average (185% of their mean size), with a mean error of +9.3. The other methods' average misses were: PBE0-D3(BJ) 10.0, r²SCAN-D4 10.1, LC-ωPBE-D3(BJ) 10.4, CCSD(T) 9.1 (on 188). Between like-charged cases that differ only in the ion or the ligand, the 2741 changes were off by 121% of their measured mean size, and 93% of the 1754 of a power of ten or more had the right sign. Within one oxidation state, the 2708 changes were off by 120% of their measured mean size, and 93% of the 1736 of a power of ten or more had the right sign. The check of ωB97M-V, whose marks were 2 powers of ten, 50% and 85%, was missed. For the 270 with a ligand that we class, like this one, as binding by one donor, the mean error was +6.9, with a standard deviation of 5.1. For the 12 with this case's charges, the mean error was +3.5, with a standard deviation of 5.4. For the 4 with this ion, the mean error was +18.1. For the 44 with this ligand, the mean error was +14.4, with a standard deviation of 3.7.", "log₁₀ K of binding": {"ωB97M-V": 8.5, "PBE0-D3(BJ)": 9.2, "r²SCAN-D4": 9.3, "LC-ωPBE-D3(BJ)": 8.9}, "agreement": "The 4 methods agree in sign, and span 0.8, or 9% of ωB97M-V's value. They share the structures and the model of the water, whose errors aren't in that spread.", "in_another_continuum": {"ωB97M-V in C-PCM": 7.9}}], "free_energy's_parts_kJ_per_mol": {"ωB97M-V energy in a vacuum": 221.3, "ωB97M-V SMD solvation": -242.9, "B3LYP-D4 nuclear motion, with spin and symmetry": -26.9, "total with no outer waters": -48.5, "ωB97M-V change to the model with outer waters": 52.2, "total with 12 outer waters": 3.7}, "species": [{"species": "[MnF₄(H₂O)₂]⁻", "spin": "quintet", "spins_tried": ["quintet"], "ωB97M-V_⟨S²⟩": 6.025, "coordination_number": 6, "shape": "octahedral", "opposite_each_other": ["F and F", "F and F", "H₂O and H₂O"], "bonds_to_the_centre": [{"donor": "F", "B3LYP-D4_lengths_Å": [1.856, 1.857, 1.857, 1.857], "ωB97M-V_bond_orders": [0.43, 0.43, 0.43, 0.43]}, {"donor": "H₂O", "B3LYP-D4_lengths_Å": [2.349, 2.35], "ωB97M-V_bond_orders": [0.12, 0.12]}], "ωB97M-V_charges_e": {"Mn": 1.76, "F, on average": -0.72, "H₂O, on average": 0.06}, "ωB97M-V_spin_on_the_centre": 3.8, "most_positive_proton": {"on": "O", "ωB97M-V_charge_e": 0.424, "B3LYP-D4_bond_length_Å": 0.971}, "ωB97M-V_levels_eV": {"highest filled": -10.267, "lowest empty": 0.084}, "ωB97M-V_dipole_D": 2.1, "ωB97M-V_SMD_solvation_energy_kJ_per_mol": -340.7, "B3LYP-D4_zero_point_energy_kJ_per_mol": 144.2, "symmetry_number": 8, "searched": {"relaxations by the learned potential": 352, "constitutions ranked by DFT": 10, "forms that DFT began to relax": 14}, "other_forms": [{"form": "[MnF₄(H₂O)]⁻", "spin": "quintet", "shape": "square pyramidal", "donors": {"F": 4, "H₂O": 1}, "free_energy_above_it_with_no_outer_waters_kJ_per_mol": {"ωB97M-V": 5.7, "PBE0-D3(BJ)": -0.5, "r²SCAN-D4": 3.5, "LC-ωPBE-D3(BJ)": -1.5}}], "its_clusters_with_outer_waters": [{"hydrogen_bonds_given_to_the_outer_waters": 4, "hydrogen_bonds_taken_from_them": 7, "ωB97M-V_charge_on_them_e": -0.11, "B3LYP-D4_bonds_to_the_centre_Å": {"F": [1.853, 1.856, 1.877, 1.895], "H₂O": [2.259, 2.266]}, "ωB97M-V_chemical_potential_less_that_with_no_outer_waters_kJ_per_mol": -25.9}]}, {"species": "F⁻", "spin": "singlet", "ωB97M-V_most_negative_donor's_charge_e": -1.0, "ωB97M-V_levels_eV": {"highest filled": -10.196, "lowest empty": 3.901}, "ωB97M-V_dipole_D": 0.0, "ωB97M-V_SMD_solvation_energy_kJ_per_mol": -358.7, "B3LYP-D4_zero_point_energy_kJ_per_mol": 0.0, "symmetry_number": 1, "its_clusters_with_outer_waters": [{"hydrogen_bonds_given_to_the_outer_waters": 0, "hydrogen_bonds_taken_from_them": 5, "ωB97M-V_charge_on_them_e": -0.36, "ωB97M-V_chemical_potential_less_that_with_no_outer_waters_kJ_per_mol": -73.5}, {"hydrogen_bonds_given_to_the_outer_waters": 0, "hydrogen_bonds_taken_from_them": 4, "ωB97M-V_charge_on_them_e": -0.35, "ωB97M-V_chemical_potential_less_that_with_no_outer_waters_kJ_per_mol": -68.4}, {"hydrogen_bonds_given_to_the_outer_waters": 0, "hydrogen_bonds_taken_from_them": 4, "ωB97M-V_charge_on_them_e": -0.33, "ωB97M-V_chemical_potential_less_that_with_no_outer_waters_kJ_per_mol": -70.5}]}, {"species": "[MnF₅]²⁻", "spin": "quintet", "spins_tried": ["quintet"], "ωB97M-V_⟨S²⟩": 6.025, "coordination_number": 5, "shape": "square pyramidal", "bonds_to_the_centre": [{"donor": "F", "B3LYP-D4_lengths_Å": [1.864, 1.865, 1.865, 1.865, 2.016], "ωB97M-V_bond_orders": [0.43, 0.43, 0.43, 0.43, 0.28]}], "ωB97M-V_charges_e": {"Mn": 1.77, "F, on average": -0.75}, "ωB97M-V_spin_on_the_centre": 3.77, "ωB97M-V_levels_eV": {"highest filled": -9.811, "lowest empty": 0.176}, "ωB97M-V_dipole_D": 3.2, "ωB97M-V_SMD_solvation_energy_kJ_per_mol": -880.6, "B3LYP-D4_zero_point_energy_kJ_per_mol": 22.6, "B3LYP-D4_symmetric_stretch_of_the_bonds_to_the_centre_cm⁻¹": 512, "symmetry_number": 4, "searched": {"relaxations by the learned potential": 352, "constitutions ranked by DFT": 7, "forms that DFT began to relax": 16}, "other_forms": [{"form": "[MnF₅(H₂O)]²⁻", "spin": "quintet", "shape": "octahedral", "donors": {"F": 5, "H₂O": 1}, "free_energy_above_it_with_no_outer_waters_kJ_per_mol": {"ωB97M-V": 5.4, "PBE0-D3(BJ)": 11.2, "r²SCAN-D4": 7.8, "LC-ωPBE-D3(BJ)": 12.0}}], "B3LYP-D4_harmonic_wavenumbers_cm⁻¹": "83 160 164 229 263 266 281 382 384 512 523 524", "B3LYP-D4_atoms_Å": "Mn 0.000 0.000 0.000; F -1.527 0.447 -0.972; F 0.127 1.774 0.560; F 1.216 -0.470 1.332; F -0.450 -1.801 -0.183; F 1.317 0.106 -1.523", "its_clusters_with_outer_waters": [{"its_form_in_this_cluster": {"form": "[MnF₅(H₂O)]²⁻", "spin": "quintet", "shape": "octahedral", "donors": {"F": 5, "H₂O": 1}}, "hydrogen_bonds_given_to_the_outer_waters": 1, "hydrogen_bonds_taken_from_them": 8, "ωB97M-V_charge_on_them_e": -0.41, "B3LYP-D4_bonds_to_the_centre_Å": {"F": [1.861, 1.863, 1.867, 1.892, 2.14], "H₂O": [2.324]}, "ωB97M-V_chemical_potential_less_that_with_no_outer_waters_kJ_per_mol": -62.6}], "the_first_cluster's_B3LYP-D4_atoms_Å": "Mn 0.000 0.000 0.000; F -1.235 1.330 -0.414; F 1.360 0.988 -0.812; F 1.235 -1.312 0.474; F -1.323 -0.927 0.984; F -0.491 -1.038 -1.806; O -0.077 -3.699 -1.606; H -0.131 -2.729 -1.758; H -0.634 -3.812 -0.806; O -3.656 0.832 -1.523; H -2.767 1.071 -1.179; H -3.520 -0.062 -1.916; O -4.008 -0.490 0.957; H -4.071 0.048 0.136; H -3.038 -0.597 1.068; O 0.094 -0.468 4.095; H 0.603 -0.222 4.882; H 0.541 -1.281 3.734; O -3.045 -1.758 -2.366; H -3.446 -2.282 -1.643; H -2.111 -1.600 -2.099; O 0.457 1.158 1.962; H 1.378 1.461 1.987; H 0.345 0.600 2.777; O 1.294 -2.555 2.873; H 1.257 -2.174 1.967; H 0.700 -3.342 2.857; O -1.102 0.608 -3.807; H -0.862 -0.017 -3.078; H -1.972 0.949 -3.547; O -0.475 -4.701 2.856; H -0.063 -5.529 2.567; H -0.995 -4.386 2.073; O -1.687 -3.579 0.711; H -1.485 -2.623 0.837; H -2.640 -3.578 0.466; O 0.857 2.466 -3.034; H 1.089 2.001 -2.202; H 0.145 1.898 -3.404; O -4.257 -2.983 -0.111; H -5.132 -3.391 -0.041; H -4.318 -2.101 0.340"}], "run_times": ["a search by a learned potential (OrbMol-v2, with a cheap continuum), with single points and forces by B3LYP-D4 in C-PCM water in PySCF, 2 runs (9 to 11 atoms): 73 to 116 s each on 8 vCPUs (AMD EPYC, Intel Xeon).", "relaxation of the likeliest forms by B3LYP-D4 in C-PCM water, in PySCF, 4 runs (9 to 11 atoms): 300 to 492 s each on 8 vCPUs (AMD EPYC, Intel Xeon).", "a search by a learned potential (OrbMol-v2, with a cheap continuum and a closed-shell stand-in for the centre), with single points and forces by B3LYP-D4 in C-PCM water in PySCF, 2 runs (9 to 11 atoms): 87 to 106 s each on 8 vCPUs (AMD EPYC).", "a search by a learned potential (OrbMol-v2, with a cheap continuum), with single points by B3LYP-D4 in C-PCM water in PySCF (3 atoms): 18 s on 8 vCPUs (AMD EPYC).", "relaxation of the likeliest forms by B3LYP-D4 in C-PCM water, in PySCF (3 atoms): 17 s on 4 vCPUs (AMD EPYC).", "vibrations by B3LYP-D4 in C-PCM water, in PySCF, 4 runs (3 to 9 atoms): 5 to 207 s each on 4 vCPUs (AMD EPYC).", "def2-TZVPD single points in PySCF, in four functionals in SMD water, and in ωB97M-V also in C-PCM and a vacuum, 12 runs (1 to 11 atoms): 8 to 383 s each on 4 vCPUs (AMD EPYC, Intel Xeon).", "vibrations by B3LYP-D4 in C-PCM water, in PySCF (11 atoms): 115 s on 16 vCPUs (Intel Xeon).", "a search of outer waters by a learned potential (OrbMol-v2, with a cheap continuum), 6 runs (37 to 47 atoms): 409 to 1,065 s each on 32 vCPUs (AMD EPYC, Intel Xeon).", "relaxation with outer waters by B3LYP-D4 in C-PCM water, in PySCF, 9 runs (37 to 47 atoms): 219 to 1,941 s each on 16 vCPUs (AMD EPYC).", "a search of outer waters by a learned potential (OrbMol-v2, with a cheap continuum), with a closed-shell stand-in for the centre, 3 runs (42 to 47 atoms): 798 to 1,206 s each on 32 vCPUs (AMD EPYC).", "vibrations with outer waters by B3LYP-D4 in C-PCM water, in PySCF, 7 runs (37 to 47 atoms): 590 to 2,262 s each on 32 vCPUs (AMD EPYC, Intel Xeon).", "def2-TZVPD single points in PySCF, in three functionals in SMD water, 3 runs (42 to 47 atoms): 728 to 1,298 s each on 16 vCPUs (AMD EPYC).", "single point by B3LYP-D4 in C-PCM water, in PySCF (1 atoms): 10 s on 4 vCPUs (AMD EPYC).", "def2-TZVPD single points in PySCF, in three functionals in SMD water, 3 runs (37 atoms): 510 to 528 s each on 8 vCPUs (AMD EPYC)."]}